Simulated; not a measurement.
{"material": "amorphous SiO₂/largely crystalline HfO₂ with an oxide layer of 50% Ac and 50% Sn", "family": "dipole layers between amorphous silica and largely crystalline hafnia", "design": {"dopant": "Ac", "codopant": "Sn", "share": 50}, "added_cations_1e14_per_cm2": {"Ac": 3.63, "Sn": 3.63}, "method": "Learned potentials made this structure. NEP89 quenched the two films, and PET-MAD relaxed them, and then, with every mass set to 25 u, melted the middle of the stack at 5000 K, held it at 3200 K for 4.5 ps, cooled it to 1400 K in 9 ps and then to 100 K, and relaxed it. r²SCAN at 500 eV (PAW, Γ point, dipole correction) then relaxed it for up to 12 steps, towards 0.12 eV/Å. Atoms tagged 0 stayed where the potentials put them, and those tagged 2 moved as one body. The undoped stacks' and crystalline oxides' values were calculated beforehand in the DFT code, with the same PAW files. A threshold shift is the vacuum step of a blank, which is the same stack with a layer of HfO₂, less this stack's.", "check_against_measurements": "This method missed its check: for six elements, differences between mean shifts were 0.32 V off, where 0.25 was allowed and predicting no change gives 0.44. That supports a large change's direction, and not its size. The other quantities are unchecked. No measured shift was compared for Ac. No measured shift was compared for Sn.", "limits": "There is no silicon channel, gate metal or fixed charge, and the layer was put at the interface by hand. The potentials have no explicit long-range electrostatics. PET-MAD's energies favour large dipoles more than r²SCAN's do, so it probably exaggerates differences between layers. The slab's free faces can set its gap. The melt's height is fixed by an assumed volume for each oxide, which the added thickness mostly repeats.", "note": "This is one small glass. Its step scatters from glass to glass by 0.6 to 1.2 V, depending on the layer, so only the mean of many is a prediction. A state's shares are as the DFT code divides it among the atoms, and another division would give other shares.", "zero_of_the_shifts": "The blank only adds HfO₂ to HfO₂, which should shift nothing, yet its vacuum step lies 0.26 ± 0.05 V from that of the stack with no layer, for an unknown cause. So the zero of these shifts is unsure by about that much, and those from the blank were mostly more negative than the measured ones.", "threshold_shift_of_all_cells_V": {"mean": -0.503, "standard_error": 0.077, "cells": 111, "mean_from_the_stack_with_no_layer": -0.244}, "r2SCAN": {"vacuum_step_hafnia_less_silica_eV": -0.399, "slab_gap_eV": 2.822, "highest_filled_state_shares": {"O": 0.96, "Si": 0.0, "Hf": 0.04, "Ac": 0.0, "Sn": 0.0}, "lowest_empty_state_shares": {"O": 0.59, "Si": 0.03, "Hf": 0.04, "Ac": 0.02, "Sn": 0.32}, "threshold_shift_V": -1.245, "largest_force_left_eV_per_angstrom": 0.065, "dopants": {"Ac": {"effective_coordination_number": 6.13, "oxygen_bond_angstrom": 2.531, "share_of_its_oxygens_on_Si": 0.41, "share_of_its_oxygens_on_Hf": 0.5}, "Sn": {"effective_coordination_number": 4.86, "oxygen_bond_angstrom": 2.026, "share_of_its_oxygens_on_Si": 0.41, "share_of_its_oxygens_on_Hf": 0.47}}, "Si_O_Si_bridges": 43, "oxygens_on_one_Si": 10, "O_O_bonds": 0}, "structure_from_the_learned_potentials": {"cell_angstrom": [10.5, 10.5, 29.0], "elements": "O Si Si O O Si Si O O Si O O Si O O O O O Si O O O O O O O O O Si O O Si O O O Si Si O O O Si O O O Si O O Si O O Si Si Si O Si O O O O Si O O Si Si Si O Si Si O O O O O O Hf O Hf Hf O O O O Hf Hf O Hf O O O O O O Hf Hf O O Hf Hf O O Hf O O Hf Hf O O O O Hf Hf O O Hf O O Hf O O O O O Hf O O Hf O Hf O Hf O O O O Hf O O O Hf O O O O Hf Ac Sn O O O O O Ac O Sn Sn Ac O O O O O O O Sn O Ac", "tags": "0111010000010110100011110101010100000000111101111010001110010101110110011122112221212211122212112211221222211112112111221212121112222212112211211111111111111111111111", "positions_angstrom": [[0.079, 10.281, 7.564], [7.322, 3.532, 11.092], [5.984, 6.867, 13.27], [0.896, 3.519, 9.703], [1.404, 2.57, 7.36], [6.382, 2.974, 8.99], [5.028, 10.358, 6.928], [2.867, 2.865, 5.25], [10.083, 4.404, 7.583], [9.795, 4.608, 5.972], [2.537, 8.238, 8.332], [7.425, 2.213, 10.06], [1.362, 2.436, 5.738], [9.136, 9.069, 11.769], [7.263, 2.57, 15.106], [9.0, 10.304, 5.404], [5.449, 8.006, 14.267], [5.268, 10.115, 8.507], [1.043, 3.939, 8.159], [8.203, 4.44, 5.621], [6.79, 9.424, 10.575], [4.961, 6.249, 12.092], [4.418, 0.127, 10.865], [9.48, 9.045, 9.148], [4.459, 1.349, 6.624], [0.789, 10.142, 12.546], [0.972, 0.906, 5.348], [4.612, 8.059, 10.207], [0.024, 10.211, 5.926], [3.647, 2.372, 11.836], [4.045, 9.175, 6.395], [3.854, 1.659, 10.422], [6.815, 3.069, 7.404], [0.403, 8.743, 5.405], [2.076, 5.134, 7.765], [9.358, 0.05, 8.616], [3.682, 5.298, 7.987], [0.218, 3.483, 5.211], [10.279, 6.094, 5.522], [7.656, 1.917, 5.285], [4.08, 6.625, 10.738], [0.533, 7.47, 12.699], [6.37, 3.312, 12.418], [2.34, 1.351, 9.842], [0.621, 7.326, 6.145], [4.065, 5.504, 9.56], [8.621, 4.136, 11.864], [5.281, 9.513, 10.002], [7.082, 10.152, 13.061], [2.228, 7.192, 5.934], [0.202, 8.789, 11.809], [4.264, 2.882, 6.096], [7.805, 0.562, 6.15], [8.265, 0.832, 7.695], [0.278, 1.132, 13.068], [4.902, 2.311, 9.353], [7.2, 7.534, 12.433], [6.435, 10.212, 6.145], [4.238, 3.925, 7.353], [2.125, 6.996, 12.853], [4.31, 6.599, 7.233], [1.027, 8.636, 10.395], [3.308, 7.849, 6.943], [0.867, 1.977, 10.236], [0.74, 8.51, 8.793], [10.116, 1.103, 9.656], [7.058, 3.302, 5.833], [7.546, 9.058, 11.974], [2.585, 6.584, 11.335], [5.545, 3.432, 5.216], [0.199, 7.421, 7.729], [0.738, 2.099, 11.857], [9.772, 7.17, 20.168], [6.848, 1.63, 17.701], [4.236, 3.683, 22.263], [0.354, 3.686, 23.737], [5.944, 8.94, 19.724], [3.275, 7.144, 18.393], [5.652, 5.438, 21.78], [3.122, 5.433, 21.975], [2.796, 0.182, 23.786], [9.703, 0.163, 20.086], [6.9, 1.932, 23.363], [0.627, 5.339, 19.586], [8.373, 5.434, 21.975], [6.901, 8.932, 23.364], [9.707, 1.783, 18.101], [1.754, 0.208, 19.927], [1.809, 3.538, 19.472], [8.045, 7.182, 23.787], [5.605, 3.686, 23.735], [5.649, 1.936, 21.778], [3.442, 3.836, 18.219], [1.651, 8.931, 23.365], [6.983, 3.638, 19.547], [9.856, 3.703, 20.091], [1.65, 5.432, 23.366], [4.237, 7.184, 22.264], [3.778, 0.042, 16.223], [2.078, 5.44, 17.845], [1.65, 1.932, 23.363], [0.355, 0.186, 23.737], [6.286, 10.32, 15.724], [9.488, 3.683, 22.263], [9.487, 7.185, 22.264], [0.354, 7.188, 23.739], [0.4, 1.937, 21.78], [7.229, 5.804, 18.003], [0.299, 3.475, 16.203], [8.485, 7.265, 18.602], [6.006, 5.439, 19.678], [3.123, 8.932, 21.975], [1.755, 7.059, 19.835], [8.469, 0.082, 18.376], [8.046, 0.182, 23.786], [2.082, 8.872, 18.158], [0.673, 8.882, 19.682], [4.499, 3.661, 20.07], [2.795, 7.18, 23.788], [3.122, 1.935, 21.974], [7.06, 0.234, 19.867], [8.372, 8.934, 21.975], [5.183, 1.663, 16.271], [2.796, 3.682, 23.789], [4.679, 8.943, 18.101], [9.486, 0.184, 22.262], [8.992, 5.019, 15.018], [5.882, 1.946, 19.644], [1.748, 1.399, 17.679], [4.236, 0.184, 22.262], [5.604, 0.188, 23.736], [0.402, 5.438, 21.781], [8.373, 1.934, 21.973], [5.604, 7.186, 23.739], [3.165, 0.05, 18.453], [0.401, 8.936, 21.779], [4.49, 0.103, 20.094], [3.569, 7.338, 16.351], [6.901, 5.432, 23.365], [5.651, 8.936, 21.78], [4.522, 7.273, 20.09], [7.083, 7.223, 20.087], [8.046, 3.682, 23.788], [0.548, 1.927, 19.657], [3.441, 0.056, 13.348], [7.799, 0.631, 14.629], [4.704, 1.742, 14.328], [9.917, 5.793, 17.964], [6.572, 4.38, 9.858], [1.259, 1.296, 14.39], [7.296, 8.878, 18.094], [4.194, 3.934, 13.625], [2.89, 8.304, 13.355], [4.877, 8.775, 16.037], [7.839, 4.114, 13.75], [0.708, 5.681, 15.749], [4.333, 1.851, 18.222], [9.794, 8.92, 18.186], [4.151, 3.47, 16.269], [2.214, 5.678, 13.798], [9.205, 0.347, 16.073], [9.256, 1.397, 13.45], [4.587, 5.47, 18.263], [0.373, 1.542, 16.277], [6.316, 5.482, 14.064], [8.321, 3.789, 17.403]]}, "structure_after_r2SCAN": {"cell_angstrom": [10.5, 10.5, 29.0], "elements": "O Si Si O O Si Si O O Si O O Si O O O O O Si O O O O O O O O O Si O O Si O O O Si Si O O O Si O O O Si O O Si O O Si Si Si O Si O O O O Si O O Si Si Si O Si Si O O O O O O Hf O Hf Hf O O O O Hf Hf O Hf O O O O O O Hf Hf O O Hf Hf O O Hf O O Hf Hf O O O O Hf Hf O O Hf O O Hf O O O O O Hf O O Hf O Hf O Hf O O O O Hf O O O Hf O O O O Hf Ac Sn O O O O O Ac O Sn Sn Ac O O O O O O O Sn O Ac", "tags": "0111010000010110100011110101010100000000111101111010001110010101110110011122112221212211122212112211221222211112112111221212121112222212112211211111111111111111111111", "positions_angstrom": [[0.079, 10.281, 7.564], [7.418, 3.459, 11.055], [6.063, 6.76, 13.144], [0.931, 3.502, 9.696], [1.404, 2.57, 7.36], [6.404, 2.942, 8.992], [5.028, 10.358, 6.928], [2.867, 2.865, 5.25], [10.083, 4.404, 7.583], [9.795, 4.608, 5.972], [2.537, 8.238, 8.332], [7.478, 2.156, 10.002], [1.362, 2.436, 5.738], [9.192, 8.967, 11.731], [7.379, 2.404, 15.03], [9.0, 10.304, 5.404], [5.535, 7.939, 14.096], [5.268, 10.115, 8.507], [1.043, 3.939, 8.159], [8.203, 4.44, 5.621], [6.845, 9.375, 10.488], [4.99, 6.151, 12.024], [4.449, 0.07, 10.831], [9.492, 9.048, 9.145], [4.459, 1.349, 6.624], [0.853, 10.034, 12.49], [0.972, 0.906, 5.348], [4.656, 8.011, 10.177], [0.024, 10.211, 5.926], [3.678, 2.309, 11.805], [4.045, 9.175, 6.395], [3.886, 1.604, 10.4], [6.815, 3.069, 7.404], [0.403, 8.743, 5.405], [2.076, 5.134, 7.765], [9.358, 0.05, 8.616], [3.682, 5.298, 7.987], [0.218, 3.483, 5.211], [10.279, 6.094, 5.522], [7.656, 1.917, 5.285], [4.115, 6.573, 10.699], [0.569, 7.351, 12.661], [6.48, 3.193, 12.374], [2.386, 1.321, 9.766], [0.621, 7.326, 6.145], [4.125, 5.45, 9.528], [8.719, 4.059, 11.814], [5.317, 9.468, 9.979], [7.141, 10.044, 12.968], [2.228, 7.192, 5.934], [0.25, 8.682, 11.792], [4.264, 2.882, 6.096], [7.805, 0.562, 6.15], [8.265, 0.832, 7.695], [0.367, 1.027, 12.993], [4.933, 2.276, 9.335], [7.244, 7.423, 12.26], [6.435, 10.212, 6.145], [4.238, 3.925, 7.353], [2.165, 6.864, 12.771], [4.31, 6.599, 7.233], [1.051, 8.557, 10.372], [3.308, 7.849, 6.943], [0.923, 1.945, 10.197], [0.745, 8.498, 8.792], [10.144, 1.104, 9.627], [7.058, 3.302, 5.833], [7.602, 8.962, 11.878], [2.603, 6.529, 11.228], [5.545, 3.432, 5.216], [0.199, 7.421, 7.729], [0.818, 2.02, 11.81], [9.928, 6.925, 20.012], [7.022, 1.403, 17.586], [4.398, 3.426, 22.102], [0.516, 3.429, 23.576], [6.095, 8.697, 19.575], [3.428, 6.89, 18.238], [5.814, 5.181, 21.619], [3.284, 5.176, 21.814], [2.958, -0.075, 23.625], [9.854, -0.095, 19.926], [7.062, 1.675, 23.202], [0.779, 5.101, 19.433], [8.535, 5.176, 21.814], [7.063, 8.675, 23.202], [9.875, 1.505, 17.954], [1.906, -0.029, 19.766], [1.948, 3.288, 19.328], [8.207, 6.924, 23.626], [5.767, 3.429, 23.574], [5.811, 1.679, 21.617], [3.57, 3.583, 18.08], [1.813, 8.674, 23.204], [7.12, 3.402, 19.429], [10.004, 3.452, 19.922], [1.813, 5.175, 23.205], [4.4, 6.926, 22.103], [3.937, -0.19, 16.052], [2.21, 5.2, 17.701], [1.813, 1.675, 23.202], [0.517, -0.071, 23.576], [6.474, 10.118, 15.66], [9.65, 3.426, 22.102], [9.649, 6.928, 22.102], [0.516, 6.93, 23.578], [0.562, 1.68, 21.619], [7.346, 5.576, 17.862], [0.398, 3.269, 16.064], [8.616, 7.016, 18.464], [6.146, 5.198, 19.522], [3.285, 8.675, 21.814], [1.908, 6.82, 19.678], [8.604, -0.17, 18.213], [8.208, -0.075, 23.625], [2.228, 8.635, 18.001], [0.817, 8.639, 19.515], [4.639, 3.404, 19.917], [2.958, 6.923, 23.627], [3.284, 1.678, 21.813], [7.214, -0.025, 19.716], [8.534, 8.677, 21.814], [5.346, 1.453, 16.137], [2.959, 3.425, 23.628], [4.82, 8.734, 17.965], [9.648, -0.073, 22.101], [9.029, 4.878, 14.975], [6.038, 1.701, 19.493], [1.922, 1.194, 17.51], [4.398, -0.073, 22.101], [5.766, -0.07, 23.575], [0.564, 5.18, 21.62], [8.535, 1.677, 21.812], [5.766, 6.929, 23.578], [3.308, -0.18, 18.3], [0.563, 8.679, 21.618], [4.64, -0.144, 19.946], [3.796, 7.102, 16.221], [7.063, 5.175, 23.204], [5.813, 8.679, 21.619], [4.675, 7.031, 19.924], [7.239, 6.983, 19.955], [8.209, 3.425, 23.627], [0.7, 1.681, 19.518], [3.536, -0.09, 13.326], [7.919, 0.477, 14.526], [4.898, 1.571, 14.217], [10.05, 5.56, 17.841], [6.634, 4.334, 9.859], [1.363, 1.16, 14.3], [7.427, 8.621, 17.929], [4.286, 3.827, 13.612], [2.943, 8.145, 13.298], [5.064, 8.575, 15.931], [7.912, 3.977, 13.696], [0.774, 5.531, 15.63], [4.489, 1.605, 18.079], [9.935, 8.671, 18.02], [4.268, 3.242, 16.151], [2.271, 5.517, 13.661], [9.357, 0.117, 15.908], [9.339, 1.294, 13.346], [4.712, 5.213, 18.122], [0.5, 1.343, 16.157], [6.429, 5.403, 13.952], [8.496, 3.545, 17.304]]}, "run_times": ["melt and quench of 2 cells with the learned potential PET-MAD, 64 runs (166 atoms): 2,729 to 7,114 s each on 4 vCPUs (AMD EPYC, Intel Xeon).", "r²SCAN relaxation, 127 runs (166 atoms): 375 to 3,554 s each on 16 vCPUs (AMD EPYC, Intel Xeon).", "HSE06 single point, 3 runs (166 atoms): 745 to 1,917 s each on 16 vCPUs (AMD EPYC, Intel Xeon)."]}